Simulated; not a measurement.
{"formula": "LiMn2(P2O7)2", "space_group": "P1", "property": "relaxed structure and formation energy", "method": {"name": "r²SCAN+U (U = 1.7 eV on Mn)", "program": "dft", "known_error": "On oxides and halides with a U in our tests, it missed measured formation enthalpies by 0.03 eV per atom and volumes by 1% on average. Its competing phases and elements may have used any of our builds. Put on one zero, their energies agreed within 0.13 meV per atom in nine of ten, but about one magnetic run in fifty ended in another state."}, "notes": ["A learned potential took the relaxation's first steps, and DFT finished it. No distortion of lower symmetry was looked for, except any that an order of spins or orbitals brings, so the crystal may be unstable against one.", "The hull is built from a list of measured and predicted phases of these elements, in the same method. Most of those were relaxed by a learned potential and then loosely by DFT, which in a few left the potential's cell as it was.", "The energies of the metals with a U, and of O₂, F₂ and Cl₂, each have a shift that is fitted to measured formation enthalpies.", "A label such as Mn1 counts that element's sites, in the structure's order.", "The formation energy is relative to bcc Li, Mn's fitted energy, black P (measured enthalpies usually start from red P or else from white P, which lies higher) and O₂'s fitted energy.", "In our tests on oxides, the gap in r²SCAN with a U missed measured ones by 0.5 eV on average, and was about as often too wide as too narrow.", "r²SCAN+U can choose the wrong magnetic order, or give one to a crystal that really has none."], "caution": "Some of these results are doubtful; see the notes after them.", "structure": {"cell": {"a": 4.922, "b": 6.238, "c": 8.85, "alpha": 102.89, "beta": 101.19, "gamma": 103.38}, "sites": [["Li", "1a", 0.0208, 0.0052, 0.0056], ["Mn", "1a", 0.4567, 0.4245, 0.3364], ["Mn", "1a", 0.8782, 0.898, 0.5985], ["P", "1a", 0.0323, 0.4227, 0.5882], ["P", "1a", 0.288, 0.8865, 0.3326], ["P", "1a", 0.423, 0.837, 0.8219], ["P", "1a", 0.913, 0.467, 0.1061], ["O", "1a", 0.0807, 0.7422, 0.1599], ["O", "1a", 0.1608, 0.3509, 0.1468], ["O", "1a", 0.1211, 0.9118, 0.4561], ["O", "1a", 0.199, 0.3976, 0.4614], ["O", "1a", 0.1753, 0.9476, 0.8159], ["O", "1a", 0.2449, 0.5623, 0.7551], ["O", "1a", 0.4437, 0.1096, 0.3061], ["O", "1a", 0.5069, 0.7485, 0.3672], ["O", "1a", 0.6185, 0.8802, 0.982], ["O", "1a", 0.5709, 0.8765, 0.6903], ["O", "1a", 0.7359, 0.4412, 0.2268], ["O", "1a", 0.7751, 0.3875, 0.934], ["O", "1a", 0.8037, 0.5522, 0.5435], ["O", "1a", 0.8682, 0.1997, 0.6053]], "relaxed_in": "r²SCAN+U (U = 1.7 eV on Mn)", "before_relaxation": {"source": "a calculated one from the Materials Project", "space_group": "P1", "cell": {"a": 5.132, "b": 6.252, "c": 8.994, "alpha": 100.74, "beta": 100.79, "gamma": 102.87}, "sites": [["Li", "1a", 0, 0, 0], ["Mn", "1a", 0.4381, 0.4214, 0.3287], ["Mn", "1a", 0.8854, 0.8907, 0.6], ["P", "1a", 0.0403, 0.4206, 0.5882], ["P", "1a", 0.2888, 0.8891, 0.3387], ["P", "1a", 0.4222, 0.813, 0.8175], ["P", "1a", 0.8973, 0.4922, 0.1011], ["O", "1a", 0.0787, 0.7571, 0.1739], ["O", "1a", 0.0955, 0.3421, 0.1196], ["O", "1a", 0.1309, 0.9153, 0.4635], ["O", "1a", 0.1777, 0.3903, 0.4527], ["O", "1a", 0.1893, 0.9315, 0.8181], ["O", "1a", 0.2665, 0.5455, 0.7454], ["O", "1a", 0.4386, 0.1089, 0.3062], ["O", "1a", 0.5004, 0.7509, 0.372], ["O", "1a", 0.5961, 0.8371, 0.9791], ["O", "1a", 0.5957, 0.8848, 0.7055], ["O", "1a", 0.678, 0.4455, 0.1908], ["O", "1a", 0.7923, 0.4809, 0.9294], ["O", "1a", 0.8269, 0.56, 0.5575], ["O", "1a", 0.8871, 0.2004, 0.6163]]}}, "values": {"formation_energy_eV_per_atom": -2.272, "energy_above_hull_meV_per_atom": 78, "band_gap_eV": 0.41, "gap_is_direct": false, "least_direct_gap_eV": 0.68, "density_g_per_cm3": 3.1, "volume_Å3_per_atom": 11.85, "magnetic_order": "ferromagnetic", "kind_of_order_is_decided_in_this_method": false, "net_moment_μB_per_formula_unit": 7.0, "dimensions_of_bonding": 3, "is_polar": true, "nearest_neighbours_Å": {"P–O": 1.46, "Mn–O": 1.83, "Li–O": 1.9}, "neighbours": {"Li": "4 O (3 at 1.90 to 2.11 and 1 at 2.39 Å) [LiO₄, with angles of 85 to 119°]", "Mn1": "6 O at 1.83 to 2.10 Å [MnO₆ octahedron, uneven bonds, angles 81 to 96°]", "Mn2": "6 O at 1.84 to 2.30 Å [MnO₆ octahedron, uneven bonds, angles 74 to 102°]", "P1, P2, P3 and P4": "4 O at 1.46 to 1.65 Å", "O1": "2 P at 1.59 and 1.64 Å (126° apart) and 1 Li at 2.39 Å", "O2 and O5": "1 P at 1.53 to 1.58 Å, 1 Mn at 1.88 to 2.09 Å and 1 Li at 1.97 to 2.11 Å", "O3, O4, O7, O10, O11 and O14": "1 P at 1.49 to 1.52 Å and 1 Mn at 1.83 to 1.91 Å (P–O–Mn 144 to 172°)", "O6": "2 P at 1.56 and 1.65 Å (130° apart)", "O8": "1 P at 1.55 Å and 2 Mn at 1.93 and 2.30 Å", "O9": "1 P at 1.48 Å and 1 Li at 1.90 Å", "O12": "1 P at 1.46 Å", "O13": "1 P at 1.57 Å and 2 Mn at 2.03 and 2.10 Å"}, "shortest_distances_of_other_pairs_Å": {"Mn–Mn": 3.26, "Li–Mn": 3.4}, "lowest_mixture_of_other_formulas": [{"formula": "LiMnP2O7", "space_group": "P2_1", "share_of_atoms": 0.524, "formation_energy_eV_per_atom": -2.442, "structure_is_from": "the Materials Project"}, {"formula": "MnP2O7", "space_group": "P-1", "share_of_atoms": 0.476, "formation_energy_eV_per_atom": -2.249, "structure_is_from": "the Materials Project"}], "energy_above_that_mixture_meV_per_atom": 78}, "notes_on_the_results": {"notes": ["The crystal's relaxation moved far from the starting structure.", "Through its 4 O, Li shares corners with 2 Mn and 5 P. Through its 6 O, each Mn shares an edge with 1 Mn, and corners with 1 Li and 6 P. Through its 4 O, P1 shares corners with 4 Mn and 1 P (P–O–P 130°). Through its 4 O, P2 shares corners with 1 Li, 4 Mn and 1 P (P–O–P 126°). Through their 4 O, P3 and P4 each share corners with 2 Li, 2 Mn and 1 P (P–O–P 126 to 130°).", "No other structure of this formula was found to lie lower.", "The magnetic order is undecided, since the lowest states are too close to rank with confidence.", "The gap depends on the order: in r²SCAN+U and on the same k-points, another state, with opposed spins and no net moment, has a gap that is 0.13 eV wider.", "Occupations of the d shells' natural orbitals, out of 1 for each spin, with U = 1.7 eV on Mn: Mn1, majority 0.99 × 3, 0.56, 0.42 and minority 0.28, 0.26, 0.15, 0.14, 0.10; Mn2, majority 0.99 × 3, 0.97, 0.38 and minority 0.22, 0.14, 0.09, 0.08, 0.06.", "The electrons with a U may settle in several states, and this is the lowest that a search found in this cell.", "The band gap is indirect, from the zone-boundary point k = (−0.5, 0.5, 0.5) to Γ. Both edges of the gap belong to the majority spin. The least direct gap within one spin lies at the zone-boundary point k = (0.5, 0, 0). Here k is in the reciprocal axes of the conventional cell."]}, "run_times": {"relaxation_and_ground_state": ["The learned potential PET-OMat, first guess at the structure, which DFT may not use (21 atoms): 14 s on 4 vCPUs (AMD EPYC).", "r²SCAN+U single point, 35 runs (spin-polarised): from 16 s (42 atoms, 32 k-points, light settings) to 1.8 min (21 atoms, 192 k-points) on 16 vCPUs, summing to 22 min.", "r²SCAN+U single point, 2 runs (21 atoms, 24 k-points, spin-polarised, light settings): 24 to 26 s each on 4 vCPUs (Intel Xeon).", "r²SCAN+U search for the lowest filling of the orbitals, 2 runs (21 atoms, spin-polarised, light settings): 30 s (12 k-points) and 42 s (18 k-points) on 4 vCPUs (Intel Xeon).", "r²SCAN+U relaxation, 2 runs (21 atoms, spin-polarised): 2.0 min (72 k-points, 20 steps) and 2.0 min (90 k-points, 8 steps) on 16 vCPUs (Intel Xeon).", "r²SCAN+U single point with band energies, 2 runs (21 atoms, 192 k-points, spin-polarised): 56 s (bands at 36 k-points) and 1.8 min (bands at 277 k-points) on 16 vCPUs (Intel Xeon).", "Together these used 7.7 vCPU-hours."]}}